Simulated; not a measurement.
{"formula": "C22H40N2O4", "space_group": "P-1", "property": "orbital make-up of the electronic states", "method": {"name": "r²SCAN+rVV10, with Löwdin's projections of the states", "program": "our DFT code", "known_error": "In our tests on 61 crystals, our DFT code and VASP agreed within 0.05 eV on a centre and 1 point on a share nine times in ten, but another choice of orbitals often changes a share by 10 to 60% of itself, and typically moves a centre by 0.1 eV, or by 0.3 for an early metal's d and 0.7 for a metal's p."}, "notes": ["Our DFT code projects the states on free atoms' orbitals, made orthogonal by Löwdin's method, and our own script averages over energy, so counts and shares are approximate.", "A shell's centre is the mean energy of the middle 80% of its filled states, over all its element's atoms, and its marks are the means around their 10% and 90% points. Its count includes its share of the bonds, so a formally empty shell has one too.", "What a shell has below the lowest energy that is counted, as in the 2s bands of N, O and F, is left out, so its count can be short.", "Energies are from the valence-band top, and states are counted down to −12 eV. A shell may have gaps between its marks, so its centre is a mean and needn't be a level. Weight in a distant band can pull a mark far out, and the centre too.", "The shares of the highest filled and the lowest empty state are means over any states that are degenerate with them. Those within 0.3 eV can differ, since a flatter band nearby can outweigh that state.", "The rest of the states lies in shells that aren't named, such as most elements' outer s, or in no orbital, as between the atoms.", "The remaining notes are on the crystal's structure and ground state.", "In a crystal of molecules, the gap in r²SCAN+rVV10 was typically 35 to 45% narrower than by G₀W₀ in our tests."], "values": {"filled_shells": {"C 2p": {"electrons_per_atom": 2.9, "centre_eV": -3.74, "lower_mark_eV": -8.0, "upper_mark_eV": -1.1}, "H 1s": {"electrons_per_atom": 0.7, "centre_eV": -4.04, "lower_mark_eV": -8.9, "upper_mark_eV": -1.2}, "O 2p": {"electrons_per_atom": 4.7, "centre_eV": -3.02, "lower_mark_eV": -7.3, "upper_mark_eV": -0.1}, "N 2p": {"electrons_per_atom": 3.6, "centre_eV": -4.12, "lower_mark_eV": -9.9, "upper_mark_eV": -0.7}}, "shares_within_0.3_eV_of_the_valence_band_top_percent": {"O 2p": 68, "C 2p": 15, "N 2p": 10, "H 1s": 3, "the rest": 4}, "shares_within_0.3_eV_of_the_conduction_band_bottom_percent": {"N 2p": 54, "C 2p": 41, "the rest": 4}, "shares_of_the_highest_filled_state_percent": {"O 2p": 78, "C 2p": 14, "N 2p": 3, "H 1s": 2, "the rest": 3}, "shares_of_the_lowest_empty_state_percent": {"N 2p": 53, "C 2p": 41, "O 2p": 1, "the rest": 4}}, "structure": {"cell": {"a": 5.402, "b": 6.75, "c": 15.539, "alpha": 92.29, "beta": 82.11, "gamma": 75.71}, "sites": [["C", "2i", 0.0328, 0.5154, 0.1442], ["C", "2i", 0.1698, 0.7561, 0.5581], ["C", "2i", 0.1796, 0.5363, 0.5792], ["C", "2i", 0.2175, 0.1829, 0.2118], ["C", "2i", 0.2278, 0.4018, 0.1968], ["C", "2i", 0.3356, 0.9008, 0.9725], ["C", "2i", 0.3676, 0.4527, 0.6416], ["C", "2i", 0.3744, 0.2318, 0.6604], ["C", "2i", 0.4244, 0.0811, 0.2648], ["C", "2i", 0.4302, 0.8591, 0.2806], ["C", "2i", 0.4666, 0.197, 0.9838], ["H", "2i", -0.0143, 0.5253, 0.6067], ["H", "2i", 0.0261, 0.1818, 0.2454], ["H", "2i", 0.0373, 0.8077, 0.5115], ["H", "2i", 0.084, 0.223, 0.9022], ["H", "2i", 0.1061, 0.862, 0.6165], ["H", "2i", 0.1992, 0.4932, 0.2589], ["H", "2i", 0.1814, 0.2227, 0.6902], ["H", "2i", 0.2048, 0.8196, 0.949], ["H", "2i", 0.2323, 0.4361, 0.5188], ["H", "2i", 0.2401, 0.0942, 0.1494], ["H", "2i", 0.2371, 0.8497, 0.3102], ["H", "2i", 0.3179, 0.55, 0.7028], ["H", "2i", 0.3604, 0.7707, 0.5296], ["H", "2i", 0.3943, 0.1701, 0.3278], ["H", "2i", 0.4199, 0.4082, 0.1652], ["H", "2i", 0.3851, 0.9114, 0.7682], ["H", "2i", 0.4184, 0.1363, 0.5986], ["H", "2i", 0.4365, 0.3561, 0.9691], ["H", "2i", 0.4377, 0.5389, 0.3866], ["H", "2i", 0.4735, 0.7668, 0.2182], ["O", "2i", 0.0538, 0.7044, 0.1328], ["O", "2i", 0.1284, 0.5558, 0.885], ["N", "2i", 0.3036, 0.0976, 0.9566]], "relaxed_in": "r²SCAN+rVV10", "starting_structure": "a measured one from the Crystallography Open Database"}, "ground_state": {"method": "r²SCAN+rVV10", "program": "our DFT code", "energy_above_hull_meV_per_atom": 91, "magnetic_order": "none"}, "notes_on_the_results": {"notes": ["The remaining notes are on the crystal's structure and ground state.", "Its volume ends 9% smaller than in the measured structure from which it began. The calculation leaves out thermal and zero-point expansion."]}, "run_times": {"this_property": ["Our DFT code, r²SCAN+rVV10 single point with density of states (68 atoms, 60 k-points, 396-point k-mesh for the density of states): 91 s on 16 vCPUs (AMD EPYC)."]}}